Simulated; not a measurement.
{"formula": "Ti3NbFe4", "space_group": "P4/mmm", "property": "optical response and colour of a metal", "method": {"name": "r²SCAN", "program": "dft", "known_error": "In our tests on 21 metals, its reflectance near 633 nm missed the measured one by 4 percentage points in the median, but by 19 to 28 in copper, TiN and AuAl₂, and in an earlier test by 38 in VN."}, "notes": ["The spectrum is that of independent particles, without local fields or spin–orbit coupling. The free electrons' damping isn't calculated, but taken as 0.1 eV. The transitions between bands are smeared by 0.1 eV, and their lifetimes, which would smooth peaks and dips, are left out.", "A reflectance is a flat surface's at normal incidence, and the colour is that of its mirror reflection in daylight. They and ε are means over polarisations. The film is free-standing and has that mean ε, and the sunlight is AM1.5G. The sphere is far smaller than the wavelength, and a value for a range is a mean over photon energy. The dip is the lowest clear local minimum from 390 to 750 nm, and its place is only rough.", "These are the figures of the magnetic order that is given, and can change much with that order. The plasma energy and colour can be far off if the moments are false.", "The lowest plasmon is taken as the first energy at which ε₁ rises through zero with an ε₂ under 2, or under 5 if that zero is sharp. The strongest peak of energy loss can lie far higher. Over 8 eV ε₁ often grazes zero, so the plasmon can be many eV wide, and another zero could have counted. Its energy hasn't been tested against measurement.", "The remaining notes are on the crystal's structure and ground state.", "r²SCAN puts the magnetic metals Cr, Fe and Co too low in energy beside many of their compounds, so one that has been made can seem unstable, most of all where that element is among its competing phases.", "r²SCAN can give a metal moments that are too large, or that the real one lacks, and can choose the wrong order."], "structure": {"cell": {"a": 3.023, "c": 12.109}, "sites": [["Ti", "1a", 0, 0, 0], ["Ti", "2g", 0, 0, 0.2467], ["Nb", "1b", 0, 0, 0.5], ["Fe", "2h", 0.5, 0.5, 0.1235], ["Fe", "2h", 0.5, 0.5, 0.3714]], "relaxed_in": "r²SCAN", "starting_structure": "a calculated one from the Alexandria database"}, "values": {"unscreened_plasma_energy_of_free_electrons_eV": 5.08, "least_unscreened_plasma_energy_over_polarisations_eV": 4.82, "polarisation_of_plasmon_and_onset": "none, as they are those of the mean ε", "lowest_plasmon_eV": 15.59, "interband_onset_eV": null, "reflectance_percent": {"450 nm": 48, "550 nm": 49, "633 nm": 52, "650 nm": 52}, "permittivity_at_633_nm": {"ε1": 2.5, "ε2": 20}, "dip_in_reflectance": {"wavelength_nm": 460, "reflectance_percent": 48}, "interband_ε2": {"0.5 eV": 53, "0.75 eV": 33, "1 eV": 26, "1.25 eV": 24, "1.5 eV": 22, "2 eV": 20, "3 eV": 20, "5 eV": 9.7}, "colour_CIELAB": {"L*": 76, "a*": 1, "b*": 1, "C*": 2}, "sunlight_absorbed_by_an_opaque_piece_percent": 42, "daylight_through_a_10_nm_film_percent": 23, "width_of_hyperbolic_range_eV": 0.0, "absorption_of_a_small_sphere_in_water_um2_per_um3": {"400 to 700 nm": 12, "700 to 1350 nm": 5.8}, "mean_interband_ε2_from_800_to_2500_nm": 30}, "ground_state": {"method": "r²SCAN", "program": "dft", "energy_above_hull_meV_per_atom": 58, "magnetic_order": "ferrimagnetic"}, "notes_on_the_results": {"notes": ["The free electrons' plasma energy is 5.08 eV (5.2 across c and 4.8 along c). The mean ε₁ first rises through zero at 1.50 eV, but with an ε₂ of 23 that is too damped to count as a plasmon. The lowest zero that is sharp, or has little loss, is the plasmon at 15.59 eV.", "Up to 8 eV, the mean ε₂ of the transitions between bands has a local peak of 22 at 3.8 eV. It is already over 1 at 0.3 eV, the lowest energy that is looked at, so no onset is given. A clear window, in which it stays under 1 just above the plasmon, is looked for only where the plasmon lies under 5 eV.", "The absorption of a small sphere of it in water has no strong, clear peak between 0.5 and 5 eV, but rises to 49 μm² per μm³ by 5 eV. The sphere's plasmon needs ε₁ near −3.5 and a small ε₂.", "From 1.44 eV to 1.51 eV, ε₁ is negative for one polarisation and positive for another, and that is the widest of several such stretches. But to count as hyperbolic it has to be larger in size than ε₂ in both, and no such range is 0.05 eV wide. Within that stretch it comes nearest at 1.49 eV, where ε is −0.28 + 23i across c and 0.19 + 24i along c."]}, "run_times": {"this_property": ["r²SCAN single point with independent-particle optics (8 atoms, 768 k-points, 192-point k-mesh for the optics, 137 bands, k·p interpolation between the k-points, spin-polarised): 2.2 min on 4 vCPUs (AMD EPYC)."]}}